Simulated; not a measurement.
{"formula": "OsGe2", "space_group": "C2/m", "property": "relaxed structure and ground state", "method": {"name": "rVV10", "program": "VASP 6.6.1", "in_general": "The crystal is relaxed with density functional theory in VASP, a plane-wave PAW code, using rVV10, a nonlocal van der Waals functional, with spin. DFT starts from a learned potential's guess (PET-MAD or PET-OMat) where that lies near the starting structure, and from the starting structure too where the guess goes far. A few collinear magnetic orders are tried wherever a moment survives, and the relaxation keeps the starting symmetry unless such an order lowers it. All this is at 0 K, for perfectly ordered crystals, without zero-point energy, spin–orbit coupling or a Hubbard U. VASP gives the energies, forces and stresses, and our own optimiser moves the atoms and the cell, with the stress corrected for the finite cutoff."}, "structure": {"cell": {"a": 9.185, "b": 3.171, "c": 7.851, "beta": 119.18}, "sites": [["Os", "4i", 0.1542, 0, 0.201], ["Ge", "4i", 0.1444, 0, 0.5326], ["Ge", "4i", 0.3993, 0, 0.1102]], "relaxed_in": "rVV10", "starting_structure": "a calculated one from the Materials Project", "before_relaxation": {"space_group": "C2/m", "cell": {"a": 9.001, "b": 3.114, "c": 7.716, "beta": 119.21}, "sites": [["Os", "4i", 0.1547, 0, 0.2014], ["Ge", "4i", 0.1439, 0, 0.532], ["Ge", "4i", 0.3987, 0, 0.1086]]}}, "values": {"volume_Å3_per_atom": 16.64, "density_g_per_cm3": 11.16, "formation_energy_eV_per_atom": 0.001, "band_gap_eV": 0.0, "magnetic_order": "none"}, "notes_on_the_results": {"notes": ["Relaxed OsGe₂: space group C2/m, 6 atoms in the primitive cell, 16.64 Å³ per atom, 11.16 g/cm³", "Neighbours: Os has 8 Ge at 2.56 to 2.75 Å and 3 Os (1 at 3.04 and 2 at 3.17 Å). Ge1 has 3 Ge (1 at 2.44 and 2 at 2.74 Å) and 3 Os (2 at 2.56 and 1 at 2.65 Å). Ge2 has 5 Os (2 at 2.62, 1 at 2.67 and 2 at 2.75 Å) and 5 Ge (2 at 2.90, 1 at 3.09 and 2 at 3.17 Å).", "Formation energy: 0.001 eV per atom, from hcp Os (space group P6_3/mmc) and Ge (space group Fd-3m).", "Magnetism: no moments. No lower state came from starting with parallel spins.", "Band gap (rVV10): none, as the valence and conduction bands overlap, by at least 0.08 eV. The density of states at the Fermi level, averaged over about 0.1 eV, is 0.11 per eV per atom."]}, "run_times": {"this_calculation": ["VASP, rVV10 single point, 4 runs (6 atoms): from 48 s (48 k-points, spin-polarised, light settings) to 2.0 min (525 k-points) on 16 vCPUs, summing to 5.0 min.", "The learned potential PET-OMat, finite-difference Hessian to precondition DFT's relaxation, 3 runs (6 atoms): 8 to 9 s each on 4 vCPUs (AMD EPYC), summing to 26 s.", "VASP, rVV10 relaxation, 3 runs (6 atoms): from 2.2 min (108 k-points, 4 steps) to 5.3 min (525 k-points, 3 steps) on 16 vCPUs, summing to 10 min.", "VASP, rVV10 single point with band energies (6 atoms, 480 k-points, bands at 1,464 k-points): 8.7 min on 16 vCPUs (Intel Xeon).", "Together these used 6.5 vCPU-hours."]}}